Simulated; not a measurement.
{"material": "amorphous Co₅₅B₁₉P₁₈Zr₈", "nominal_atomic_percent": {"B": 19.0, "Co": 55.0, "P": 18.0, "Zr": 8.0}, "how_its_cells_were_made": "The learned potential PET-OMat-S 1.0 cooled 4 melts of about 100 atoms (starting temperature 2900 to 3300 K) at 79 to 91 K/ps, with its pressure corrected to DFT's, to 45% of their starting temperature, and then to 300 K in a few ps. VASP, in r²SCAN at one k-point, with collinear spin from a ferromagnetic start, then relaxed each glass's atoms and volume at 0 K. So fast a quench leaves more disorder than a real glass has, and the composition may really crystallise or unmix.", "cell": "Number 2 of 4. One cell's values scatter about the glass's.", "atoms_in_the_cell": {"B": 19, "Co": 55, "P": 18, "Zr": 8}, "structure": {"method": "A learned potential's quench, relaxed in r²SCAN by VASP.", "cubic_cell_side_angstrom": 10.251, "positions_angstrom": {"B": [[0.58, 4.54, 3.71], [7.88, 2.46, 5.71], [4.0, 5.9, 3.74], [9.9, 8.37, 7.95], [8.42, 9.03, 4.98], [9.6, 7.71, 4.84], [5.56, 8.57, 3.58], [2.95, 3.49, 5.92], [2.0, 3.98, 7.59], [0.23, 3.73, 7.18], [6.34, 3.45, 9.04], [7.88, 10.1, 3.72], [7.14, 6.03, 4.51], [3.31, 3.08, 9.48], [0.82, 7.62, 2.76], [1.74, 4.76, 1.99], [3.8, 8.02, 2.03], [7.73, 2.44, 8.79], [0.02, 0.93, 6.37]], "Co": [[9.73, 3.1, 4.99], [3.7, 7.92, 4.17], [3.68, 5.2, 1.93], [8.86, 4.77, 6.59], [1.89, 0.08, 6.52], [8.43, 4.22, 8.89], [8.01, 8.35, 8.61], [3.68, 5.26, 5.49], [6.48, 9.43, 5.17], [2.16, 9.14, 2.55], [6.67, 3.32, 7.08], [7.31, 4.0, 4.64], [9.27, 6.56, 10.15], [7.61, 5.61, 2.55], [8.59, 0.72, 5.37], [5.39, 8.66, 9.16], [3.1, 8.97, 0.24], [2.38, 3.66, 3.72], [6.16, 1.6, 4.96], [2.66, 5.04, 9.95], [2.75, 3.14, 1.18], [5.64, 7.03, 5.31], [2.31, 5.96, 7.65], [5.5, 9.09, 1.51], [1.27, 8.33, 4.64], [1.2, 4.75, 5.69], [7.02, 7.39, 0.69], [1.65, 8.48, 8.19], [10.2, 5.71, 2.14], [8.0, 7.37, 6.11], [4.63, 0.09, 3.49], [9.09, 2.29, 7.33], [0.26, 3.17, 1.97], [1.39, 2.37, 6.47], [0.39, 5.07, 8.63], [4.56, 6.94, 0.47], [2.11, 6.93, 1.36], [7.49, 7.86, 3.6], [4.46, 10.24, 6.26], [4.17, 4.05, 7.86], [9.22, 5.77, 4.51], [4.01, 7.76, 7.12], [10.18, 0.08, 8.23], [3.24, 1.58, 8.13], [8.01, 10.16, 1.78], [0.22, 6.87, 6.5], [9.66, 9.0, 3.26], [8.52, 0.84, 9.66], [8.22, 1.93, 3.31], [9.95, 9.2, 6.17], [4.95, 3.87, 0.08], [5.4, 6.79, 2.78], [3.38, 1.76, 4.96], [1.95, 6.1, 3.65], [1.66, 0.91, 1.26]], "P": [[5.98, 5.39, 1.17], [3.07, 1.65, 2.75], [2.85, 9.87, 4.66], [4.77, 2.18, 6.64], [1.89, 0.23, 9.33], [7.05, 9.59, 10.15], [8.95, 6.45, 8.01], [8.87, 4.01, 3.09], [4.05, 6.29, 8.75], [6.17, 8.32, 7.07], [9.77, 4.5, 0.32], [8.86, 7.42, 1.93], [3.71, 9.63, 8.24], [6.27, 1.08, 2.46], [2.36, 7.0, 5.83], [9.7, 1.19, 1.3], [1.31, 6.84, 9.58], [5.78, 4.94, 5.86]], "Zr": [[5.07, 3.5, 3.33], [7.46, 2.94, 0.92], [0.13, 8.99, 0.4], [0.76, 2.5, 9.43], [6.95, 0.55, 7.52], [0.72, 0.99, 3.93], [6.48, 5.92, 8.52], [4.41, 1.12, 0.41]]}}, "density": {"method": "The volume that VASP's r²SCAN gave after the learned potential's quench.", "known_error": "Against 31 measured amorphous metals it was 3% high on average, and its root-mean-square error in a change was 9%.", "g_per_cm3": 7.3}}